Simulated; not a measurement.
{"material": "amorphous Al₀.₈Ge₀.₂O₁.₆ on GaN", "family": "amorphous insulators on GaN and silicon carbide", "design": {"channel": "GaN", "host": "Al", "guest": "Ge", "share": 0.2, "nitrogen": 0}, "what": "one cell of amorphous Al₀.₈Ge₀.₂O₁.₆", "formula": "Al36Ge9O72", "method": "Quenched from the melt with the learned potential PET-MAD, which also gave the vibrations, and relaxed with its cell in r²SCAN (our DFT code). The gap with vibrations is from one snapshot, so its difference from the gap at rest is noisy. A gap is at Γ. It passes over one filled level for every 20 anions, and up to as many empty ones that are spread over fewer than ten atoms. Our DFT code is version 0.2.0, and VASP is version 6.6.1, in our patched build r10. PET-MAD gives forces in two ways, as the gradient of its energy and by a quicker direct prediction, which needn't agree with it. This cell was quenched with the gradient, and the glasses in the method's own check against measurements with the direct forces. The optical permittivity is from r²SCAN in VASP.", "check_against_measurements": {"summary": "Barriers for holes were compared with 18 photoemission values from three groups, mostly of simple oxides on GaN. A change of insulator within one group's values was 0.63 eV off, against 1.03 eV for predicting no change, but among the metal oxides alone it was hardly better than predicting no change. Barriers for electrons failed the same check (1.6 eV off, no better than no change), and oxynitrides, the interface's own dipole and the other properties are unchecked.", "properties": {"barrier for holes": {"bar": "missed, with an error in a change of 0.63 eV, where 0.5 was allowed and predicting no change gives 1.03", "least_change_taken_as_resolved": "0.65 eV"}}, "failed": {"barrier for electrons": "an error in a change of 1.63 eV, against a bar of 0.50 and 1.60 for predicting no change"}}, "known_limit": "Against 12 measured cases on GaN and SiC, ten of this method's conduction edges were within about 0.8 eV, as often high as low. MgO's was about 3 eV too low, and that of an oxide of Al and Ti 1.5 eV too high. So a change in the barrier for electrons between insulators was no better than predicting none.", "caveats": ["By our own rule, a cell is partly crystallised if its cations' strongest Bragg peak is over half a perfect crystal's. Glassy ones have 0.15 to 0.4 of it, and some lie between.", "The hybrid's gaps of these glasses can miss those of real films by about 2 eV either way. Silica's is 9.9 eV against a measured 8.9 (Afanas'ev and Stesmans, 2000), and MgO's barriers on GaN are 2.3 eV for holes and 0.1 for electrons, against a measured 1.2 and 2.8 (Supardan and colleagues, 2019)."], "quench_ps": 14.1, "partly_crystallised": false, "density_g_cm3": 3.436, "optical_permittivity_zz": 2.832, "gap_ev": {"r2scan": 3.999, "hse06": 5.146, "dielectric_dependent_pbe0": 6.967, "dielectric_dependent_pbe0_with_vibrations": 6.717}, "cations": {"Al": {"anions_around": 4.583, "median_bond_angstrom": 1.811}, "Ge": {"anions_around": 4.333, "median_bond_angstrom": 1.788}}, "largest_force_left_ev_angstrom": 0.023, "structure_from_learned_potential": {"lattice_angstrom": [[11.096, 0.0, 0.0], [0.0, 11.096, 0.0], [0.0, 0.0, 11.096]], "sites_fractional": [["O", 0.2253, 0.224, 0.6662], ["O", 0.3884, 0.5507, 0.019], ["O", 0.0437, 0.6152, 0.1824], ["O", 0.6003, 0.0892, 0.6956], ["Al", 0.1699, 0.3787, 0.6851], ["Al", 0.9882, 0.993, 0.796], ["Al", 0.5027, 0.9862, 0.6204], ["Al", 0.319, 0.4339, 0.4154], ["O", 0.2011, 0.9087, 0.3015], ["O", 0.4814, 0.469, 0.3982], ["O", 0.5143, 0.0055, 0.4699], ["Al", 0.4193, 0.2126, 0.2694], ["Ge", 0.5943, 0.997, 0.3384], ["O", 0.5304, 0.615, 0.2082], ["Al", 0.7374, 0.2993, 0.8529], ["Al", 0.6777, 0.6646, 0.5768], ["Al", 0.4607, 0.9137, 0.9927], ["O", 0.5757, 0.8561, 0.2547], ["O", 0.2478, 0.8064, 0.6074], ["Al", 0.6957, 0.7786, 0.3322], ["O", 0.0129, 0.9244, 0.4806], ["Al", 0.476, 0.6186, 0.4521], ["O", 0.2312, 0.1483, 0.8973], ["Al", 0.1095, 0.5079, 0.9387], ["O", 0.4463, 0.3524, 0.1975], ["O", 0.1149, 0.3757, 0.8469], ["Al", 0.8776, 0.1598, 0.9812], ["Ge", 0.8947, 0.6828, 0.1575], ["O", 0.988, 0.1378, 0.8584], ["O", 0.803, 0.4473, 0.8238], ["O", 0.7641, 0.1235, 0.8744], ["O", 0.037, 0.7265, 0.6955], ["O", 0.7954, 0.2975, 0.0114], ["Al", 0.8741, 0.7402, 0.6801], ["O", 0.0218, 0.398, 0.3203], ["O", 0.2622, 0.4736, 0.2677], ["O", 0.4711, 0.7567, 0.0418], ["O", 0.3837, 0.9286, 0.1422], ["O", 0.1793, 0.6556, 0.9186], ["Al", 0.7491, 0.4121, 0.1094], ["Al", 0.1102, 0.4758, 0.2222], ["Al", 0.8461, 0.4295, 0.6547], ["O", 0.5857, 0.2561, 0.8807], ["Ge", 0.3652, 0.8288, 0.7338], ["O", 0.8358, 0.5445, 0.0793], ["O", 0.3355, 0.86, 0.8933], ["O", 0.7422, 0.9319, 0.3818], ["O", 0.1878, 0.3815, 0.508], ["Al", 0.0988, 0.2355, 0.9243], ["O", 0.0101, 0.4026, 0.6337], ["Al", 0.5072, 0.3812, 0.9353], ["Al", 0.7635, 0.2993, 0.3711], ["Ge", 0.7014, 0.1762, 0.5974], ["O", 0.6485, 0.2344, 0.4625], ["O", 0.8519, 0.3719, 0.4867], ["O", 0.0048, 0.8225, 0.1915], ["O", 0.3684, 0.0035, 0.7058], ["O", 0.9188, 0.9099, 0.6797], ["Al", 0.8431, 0.9386, 0.5256], ["Al", 0.0904, 0.8656, 0.6213], ["O", 0.1285, 0.9855, 0.7211], ["Al", 0.5489, 0.4613, 0.2566], ["O", 0.3413, 0.2629, 0.3994], ["Al", 0.9857, 0.9153, 0.0621], ["O", 0.3941, 0.7432, 0.3742], ["O", 0.5316, 0.4809, 0.8194], ["O", 0.1632, 0.4407, 0.0726], ["O", 0.0041, 0.8734, 0.9042], ["Al", 0.5436, 0.6068, 0.0474], ["O", 0.6987, 0.4011, 0.2618], ["O", 0.27, 0.7238, 0.152], ["O", 0.5343, 0.5947, 0.6097], ["Al", 0.2266, 0.2133, 0.5038], ["Al", 0.6078, 0.0894, 0.8705], ["O", 0.2385, 0.0538, 0.4846], ["O", 0.3246, 0.5764, 0.5076], ["Al", 0.9662, 0.1605, 0.1933], ["O", 0.3039, 0.4544, 0.7168], ["O", 0.3787, 0.6763, 0.7952], ["O", 0.8122, 0.6904, 0.2862], ["O", 0.6234, 0.6799, 0.4307], ["O", 0.9754, 0.5916, 0.9057], ["Al", 0.0482, 0.7255, 0.8574], ["Al", 0.2674, 0.7177, 0.47], ["Ge", 0.2398, 0.999, 0.1711], ["Al", 0.2441, 0.0905, 0.7465], ["Al", 0.8116, 0.5813, 0.9101], ["Al", 0.3248, 0.4325, 0.1122], ["O", 0.771, 0.7978, 0.5701], ["O", 0.8978, 0.0461, 0.0916], ["O", 0.8525, 0.2099, 0.2821], ["Ge", 0.1401, 0.7522, 0.2429], ["Al", 0.7235, 0.8016, 0.94], ["O", 0.0629, 0.1943, 0.4735], ["O", 0.8408, 0.8004, 0.0537], ["Al", 0.3252, 0.6991, 0.9705], ["O", 0.5467, 0.1184, 0.2542], ["O", 0.1336, 0.7029, 0.3919], ["O", 0.8118, 0.7318, 0.8236], ["O", 0.4647, 0.072, 0.9526], ["O", 0.8209, 0.0867, 0.5628], ["Al", 0.4291, 0.7709, 0.2133], ["Ge", 0.0152, 0.3499, 0.4708], ["O", 0.3688, 0.325, 0.9886], ["O", 0.0169, 0.2372, 0.0601], ["O", 0.7525, 0.2943, 0.6892], ["Ge", 0.4296, 0.5435, 0.7222], ["O", 0.8083, 0.5867, 0.6279], ["O", 0.6191, 0.9216, 0.9249], ["Al", 0.3519, 0.1704, 0.998], ["Ge", 0.1094, 0.0277, 0.4022], ["O", 0.6029, 0.449, 0.0502], ["O", 0.6675, 0.6552, 0.9618], ["O", 0.3107, 0.149, 0.1558], ["O", 0.0931, 0.096, 0.2608], ["O", 0.1396, 0.9712, 0.0578], ["O", 0.5086, 0.8346, 0.6643]]}, "structure_after_r2scan": {"lattice_angstrom": [[11.01, 0.321, 0.122], [0.321, 11.208, 0.068], [0.122, 0.068, 10.887]], "sites_fractional": [["O", 0.2237, 0.236, 0.6672], ["O", 0.3952, 0.546, 0.0029], ["O", 0.0442, 0.5998, 0.1641], ["O", 0.607, 0.0822, 0.6922], ["Al", 0.1525, 0.3867, 0.6816], ["Al", 0.9586, 0.0091, 0.8136], ["Al", 0.5062, 0.9862, 0.6178], ["Al", 0.3114, 0.4106, 0.3884], ["O", 0.2332, 0.9118, 0.3233], ["O", 0.4566, 0.4763, 0.3991], ["O", 0.5186, 0.0024, 0.4631], ["Al", 0.4323, 0.2054, 0.2613], ["Ge", 0.6037, 0.9816, 0.3297], ["O", 0.536, 0.605, 0.1957], ["Al", 0.7479, 0.3075, 0.8496], ["Al", 0.6536, 0.6956, 0.602], ["Al", 0.4631, 0.9068, 0.9881], ["O", 0.5872, 0.8389, 0.2554], ["O", 0.2438, 0.8233, 0.6094], ["Al", 0.7097, 0.7643, 0.3402], ["O", 0.018, 0.9214, 0.485], ["Al", 0.4809, 0.6154, 0.4703], ["O", 0.2253, 0.1581, 0.899], ["Al", 0.1352, 0.5159, 0.8916], ["O", 0.4536, 0.3506, 0.1977], ["O", 0.0834, 0.3696, 0.8363], ["Al", 0.8587, 0.1354, 0.9963], ["Ge", 0.886, 0.6508, 0.1597], ["O", 0.983, 0.1483, 0.892], ["O", 0.7999, 0.4491, 0.8167], ["O", 0.7824, 0.0642, 0.883], ["O", 0.0334, 0.7412, 0.7011], ["O", 0.8001, 0.282, 0.0074], ["Al", 0.8703, 0.749, 0.6828], ["O", 0.0086, 0.4219, 0.3105], ["O", 0.2461, 0.447, 0.2432], ["O", 0.4741, 0.748, 0.0336], ["O", 0.4014, 0.9183, 0.1476], ["O", 0.1707, 0.6789, 0.9228], ["Al", 0.7423, 0.3994, 0.1028], ["Al", 0.0966, 0.4329, 0.1759], ["Al", 0.8361, 0.4481, 0.6488], ["O", 0.6083, 0.2406, 0.8748], ["Ge", 0.3637, 0.8334, 0.7328], ["O", 0.8339, 0.5232, 0.075], ["O", 0.3363, 0.8658, 0.8936], ["O", 0.754, 0.9178, 0.373], ["O", 0.203, 0.396, 0.5085], ["Al", 0.091, 0.251, 0.94], ["O", 0.001, 0.4329, 0.6182], ["Al", 0.5063, 0.3665, 0.9088], ["Al", 0.7541, 0.312, 0.3765], ["Ge", 0.6989, 0.1821, 0.5964], ["O", 0.635, 0.2612, 0.4736], ["O", 0.833, 0.3962, 0.485], ["O", 0.0271, 0.8235, 0.1935], ["O", 0.3669, 0.0045, 0.7035], ["O", 0.9096, 0.9287, 0.6844], ["Al", 0.8423, 0.9432, 0.5234], ["Al", 0.0812, 0.8815, 0.6396], ["O", 0.1111, 0.0011, 0.7381], ["Al", 0.5377, 0.4619, 0.2609], ["O", 0.3402, 0.2486, 0.3908], ["Al", 0.0239, 0.9317, 0.0785], ["O", 0.3974, 0.7272, 0.3752], ["O", 0.4706, 0.4258, 0.7679], ["O", 0.1804, 0.4474, 0.0319], ["O", 0.9943, 0.8887, 0.9258], ["Al", 0.5466, 0.597, 0.029], ["O", 0.6874, 0.4032, 0.2566], ["O", 0.2791, 0.7165, 0.1484], ["O", 0.539, 0.5916, 0.6252], ["Al", 0.2156, 0.2233, 0.503], ["Al", 0.6176, 0.0731, 0.867], ["O", 0.2229, 0.0644, 0.5116], ["O", 0.3328, 0.6014, 0.5564], ["Al", 0.982, 0.1791, 0.2126], ["O", 0.2351, 0.5007, 0.7519], ["O", 0.3799, 0.681, 0.7972], ["O", 0.8283, 0.6634, 0.3053], ["O", 0.6252, 0.6811, 0.4434], ["O", 0.983, 0.5857, 0.8963], ["Al", 0.0258, 0.7364, 0.8702], ["Al", 0.2669, 0.7263, 0.4748], ["Ge", 0.261, 0.9957, 0.1858], ["Al", 0.2326, 0.0967, 0.7441], ["Al", 0.8229, 0.5764, 0.904], ["Al", 0.3301, 0.4285, 0.0938], ["O", 0.7606, 0.8166, 0.5817], ["O", 0.9248, 0.0592, 0.1181], ["O", 0.8511, 0.2304, 0.2819], ["Ge", 0.139, 0.7137, 0.23], ["Al", 0.7249, 0.7914, 0.9512], ["O", 0.0554, 0.2287, 0.4721], ["O", 0.8194, 0.7731, 0.0793], ["Al", 0.3209, 0.7026, 0.9693], ["O", 0.5659, 0.1105, 0.2467], ["O", 0.1465, 0.6877, 0.3866], ["O", 0.8369, 0.7445, 0.8404], ["O", 0.4684, 0.0663, 0.9457], ["O", 0.8105, 0.0936, 0.5272], ["Al", 0.4403, 0.7582, 0.2119], ["Ge", 0.9994, 0.376, 0.4611], ["O", 0.3826, 0.3113, 0.9876], ["O", 0.0516, 0.2793, 0.1035], ["O", 0.7733, 0.2815, 0.6908], ["Ge", 0.3902, 0.5499, 0.7063], ["O", 0.7961, 0.609, 0.6447], ["O", 0.6185, 0.9086, 0.9231], ["Al", 0.3497, 0.1634, 0.9936], ["Ge", 0.1274, 0.0079, 0.4084], ["O", 0.6091, 0.4379, 0.0132], ["O", 0.6706, 0.6458, 0.9389], ["O", 0.3244, 0.1425, 0.1583], ["O", 0.1035, 0.0942, 0.2764], ["O", 0.1696, 0.9811, 0.0634], ["O", 0.5166, 0.831, 0.6603]]}, "run_times": ["r²SCAN and HSE06 on the channel's crystal in our DFT code (4 atoms): 11 s on 16 vCPUs (Intel Xeon).", "melt and quench of the insulator on the channel with PET-MAD, 10 runs (307 atoms): 769 to 2,313 s each on 16 vCPUs (AMD EPYC, Intel Xeon).", "r²SCAN relaxation of the stack in our DFT code, 10 runs (397 atoms): 311 to 1,126 s each on 16 vCPUs (AMD EPYC, Intel Xeon).", "melt, quench and vibrations of the glass with PET-MAD, on its energy's gradient, 6 runs (117 atoms): 3,536 to 3,741 s each on 4 vCPUs (AMD EPYC).", "r²SCAN relaxation of the glass in our DFT code, 6 runs (117 atoms): 115 to 601 s each on 16 vCPUs (AMD EPYC, Intel Xeon).", "levels of the glass in our DFT code, once with HSE06 and twice with dielectric-dependent PBE0, 6 runs (117 atoms): 158 to 299 s each on 16 vCPUs (AMD EPYC, Intel Xeon)."]}